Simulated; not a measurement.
{"step": "Al(C2H5)2I* → Al(C2H5)2* + I*", "face": "D0₂₃-ZrAl₃(110)", "about": "Part of a network of reactions for the thermal atomic layer deposition of ZrAl3 on itself. The slab was cut from the crystal at rev-vdW-DF2's lattice (a = 4.007, c = 17.296 Å), and is 8.6 Å thick, with its lowest 57% of atoms held and Al outermost. In rev-vdW-DF2 it had the lowest surface energy of 26 endings of 5 low-index faces that aren't polar, each in its smallest cell, at chemical potentials midway between those of the film's equilibria with its two neighbouring solids. In rev-vdW-DF2's tests of this slab with Cl, CO and an adatom, a finer k-mesh than the energies' moved an energy of adsorption by up to 0.03 eV (1.9%), a wider cell (where the site was the same) by 0.01 eV (0.7%), and more held layers by 0.05 eV (3.6%), where the percentages are of those energies' mean size. The film is taken to be this form of the crystal, though it may grow in another, or be amorphous.", "method": "Plane-wave PAW DFT in our DFT code. rev-vdW-DF2 made the structures and vibrations, from starts that learned potentials proposed, and r²SCAN+rVV10, optB88-vdW and RPBE are single points on those structures. optB88-vdW is close kin to rev-vdW-DF2, so their agreement shows little, and RPBE has no dispersion, so it binds large fragments too weakly. A star marks what is adsorbed. Each fragment is alone in its cell on a clean face, where a film that grows is crowded and rough. Energies are electronic, with no zero-point energy unless they say so. The slab is Al66Zr18, with its lowest 48 atoms held, in a cell of 1.47 nm² by 27.5 Å, with a dipole correction. Its k-mesh is 2×2 shifted for structures and 3×3 shifted for energies, which are extrapolated from a Gaussian smearing of 0.2 eV. Each energy had a search for lower electronic states. rev-vdW-DF2's also tested for a magnet, and the other methods have spin only where it found one. Wavenumbers are with the slab held still, so by the reduced mass the stretch of a bond to one of its atoms is too low, by up to about half where that atom is much the lighter. Reactants and products are each at their lowest found, and apart, from runs that aren't among those timed here. Free molecules and solids were relaxed in rev-vdW-DF2 too, in cells and meshes of their own, and each method has one cutoff for them and the slab. Atoms count as bonded within 1.22 times the sum of their covalent radii plus 0.1 Å, and hollows of different stacking aren't told apart.", "search": "The learned potential PET-MAD began 18 scans and 40 guesses with the bonds half made, and refined the lowest, which it also tried at 24 other places. Another learned potential climbed from 32 copies of the lowest tops. DFT tried 3 of the lowest paths, and a lower one may exist. Moves between sites and conformers are taken to be faster than the step. One calculator jumped between all these structures, which is the likely cause of any warning on its trajectory's energy.", "known_errors": ["Against 15 barriers of small molecules on Ru, Rh, Ir and NiAl, derived from measurements (three are those of functionals that match molecular beams, one of them RPBE), the mean absolute error was 0.41 eV (46% of the mean size) in rev-vdW-DF2, 0.50 (55%) in r²SCAN+rVV10, 0.35 (39%) in optB88-vdW and 0.16 (18%) in RPBE. On average rev-vdW-DF2 put the 7 from the gas 0.56 eV (77%) too low, the 5 splittings on the surface 0.29 eV (31%) too low and the 3 recombinations 0.28 eV (22%) too high. In rev-vdW-DF2, 29 differences between them of over 0.2 eV (0.87 on average) were 58% off, and 86% had the right sign. So rev-vdW-DF2 missed our pass mark (0.2 eV and 25%, with differences under 50% off and 85% right in sign). RPBE met it. Trends between faces are barely tested. No measured case had a halogen, a precursor or a large ligand, or was on Mo or a silicide.", "In all 26 whole reactions that were checked against tabulated enthalpies (of metal halides, carbonyls and RuO₄), all four methods put the way from the gaseous precursor to the film too far uphill, by a mean 1.6 to 1.9 eV a molecule (47% to 57% of the mean size). Their spread doesn't show this error, and how it's shared among the steps is unknown.", "A random 162 steps were searched again on PET-MAD alone, about three times as hard and from another seed. In rev-vdW-DF2 its top was over 0.1 eV lower (about 14% of a typical barrier) in 24, and that much higher in 11. Only 10 of the lower ones were converged saddles that lead to the products, and those were at most 0.5 eV lower.", "As a test of the program alone, VASP made r²SCAN+rVV10 single points on the same structures for 1099 steps of smaller fragments without spin. Its barriers differed from our DFT code's by a mean 0.004 eV (0.6% of their mean size), and by at most 0.03."], "outcome": "On the lowest proposed path DFT found no saddle, and its start relaxed straight to the products. The top is no stationary point: DFT relaxed it with its reacting coordinates held where PET-MAD's path was highest, and with springs on any other bond within the adsorbate that was about to part.", "top_above_the_free_molecule_eV": {"r²SCAN+rVV10": -1.87, "optB88-vdW": -1.7, "RPBE": -0.58, "signs": "agree"}, "in_rev-vdW-DF2": {"apart": {"I*": "I to 2 Al"}, "along_the_path": {"top": {"eV_against_the_top_on_the_structures_mesh": 0.0, "parting_Al1–I16_Å": 3.11, "bonded": "Al to 3 Al and 1 Zr; C to 1 Al; I to 2 Al"}, "after": {"eV_against_the_top_on_the_structures_mesh": -0.2, "parting_Al1–I16_Å": 4.34, "bonded": "Al to 3 Al and 1 Zr; C to 1 Al; I to 2 Al"}}, "at_the_top": {"bonds_to_the_slab_Å": {"Al1–Al(s)": [2.71, 2.94, 3.03], "Al1–Zr(s)": [2.82], "C9–Al(s)": [2.12], "I16–Al(s)": [2.75, 3.22]}, "own_bonds_Å": {"Al1–C2": 2.0, "C2–C5": 1.53, "Al1–C9": 2.42, "C9–C12": 1.54, "Al1–I16": 3.11}, "bader_charge_e": -1.16, "bader_charges_e": {"Al1": 1.06, "C2": -0.66, "C5": 0.04, "C9": -0.77, "C12": 0.01, "I16": -0.68}, "work_function_eV": {"clean": 4.21, "with_it": 4.13}, "d_band_centre_of_the_bonded_atoms_when_clean_eV": 1.24, "largest_move_of_a_slab_atom_Å": 0.26, "structure_Å": "Al1 0.00 0.00 1.30; C2 -1.08 -0.76 2.80; H3 -1.62 0.08 3.29; H4 -1.85 -1.36 2.29; C5 -0.40 -1.63 3.87; H6 0.16 -2.47 3.42; H7 0.33 -1.05 4.47; H8 -1.13 -2.05 4.58; C9 2.26 -0.40 2.06; H10 1.43 -0.27 2.78; H11 2.52 -1.46 2.21; C12 3.38 0.51 2.59; H13 3.18 1.57 2.36; H14 4.35 0.24 2.14; H15 3.50 0.43 3.68; I16 0.18 2.86 2.51; Zr(s) -0.37 0.07 -1.49; Al(s) -0.91 2.48 0.01; Al(s) 2.30 -0.45 -0.06; Al(s) 0.20 -2.55 -0.34; Al(s) 1.20 4.56 -0.04"}}, "notes": ["Al(C2H5)2I* has no energy, as it relaxed to Al(C2H5)* + C2H5* + I*.", "Al(C2H5)2* has no energy, as it relaxed to Al(C2H5)* + C2H5*.", "Past the top further bonds part, to give Al(C2H5)* + C2H5* + I*, so the path doesn't end at the equation's products, and any backward rate follows only from detailed balance.", "No barrier was sought between the gas and its adsorbed state."], "run_times": ["a search for a fragment's poses with the learned potential PET-MAD (100 atoms): 984 s on 16 vCPUs (AMD EPYC).", "a search for a step's saddles with the learned potential PET-MAD (100 atoms): 2,134 s on 16 vCPUs (Intel Xeon).", "rev-vdW-DF2 search for a saddle and its ends in our DFT code, with the learned potential PET-MAD choosing the steps, 2 runs (100 atoms): 214 to 886 s each on 16 vCPUs (AMD EPYC).", "rev-vdW-DF2 relaxation of a slab in our DFT code (84 atoms): 34 s on 16 vCPUs (Intel Xeon).", "rev-vdW-DF2 single point on a slab in our DFT code, with a search for lower electronic states, 3 runs (84 to 100 atoms): 20 to 453 s each on 16 vCPUs (AMD EPYC, Intel Xeon).", "r²SCAN+rVV10 single point on a slab in our DFT code, with a search for lower electronic states, 2 runs (84 to 100 atoms): 112 to 194 s each on 16 vCPUs (AMD EPYC, Intel Xeon).", "optB88-vdW single point on a slab in our DFT code, with a search for lower electronic states, 2 runs (84 to 100 atoms): 71 to 200 s each on 16 vCPUs (AMD EPYC, Intel Xeon).", "RPBE single point on a slab in our DFT code, with a search for lower electronic states, 2 runs (84 to 100 atoms): 30 to 72 s each on 16 vCPUs (AMD EPYC, Intel Xeon).", "searches for saddles and their ends with a learned potential, and not DFT (100 atoms): 28 s on one shared H100.", "rev-vdW-DF2 force constants of an adsorbate by finite differences in our DFT code, 3 runs (100 atoms): 443 to 536 s each on 16 vCPUs (AMD EPYC)."]}